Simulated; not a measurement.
{"formula": "RbPuCl6", "space_group": "P-31c", "property": "effective masses", "method": {"name": "r²SCAN+rVV10 without spin–orbit coupling or phonons, as the bare bands' conductivity masses, averaged over each edge's carriers at 300 K", "program": "The DFT code and BoltzTraP2 26.3.1", "known_error": "Our tests don't cover masses that fail their checks, or that are from a gap under 0.1 eV."}, "notes": ["Carrier masses, by BoltzTraP2 on the DFT code's bands in r²SCAN+rVV10 without spin–orbit coupling, whose gap is 1.25 eV. They are averaged over the carriers in all of a band edge's valleys at 300 K, with one relaxation time, and over magnetic domains. The figures in these notes are only a guide, and aren't given as values.", "Values are capped at 50 mₑ. A heavier mass is only rough, and the interpolation's noise can make it far too light.", "In reality an actinide's 5f bands are much changed by spin–orbit coupling and by correlation, which are left out, so the figures for any edge that is made of them are only a rough guide.", "The remaining notes are on the crystal's structure and ground state.", "A partly filled 5f shell has several states in r²SCAN, and a calculation can end in one that is up to 0.1 eV per atom above the lowest, with another gap and another ranking of the magnetic orders.", "r²SCAN puts the filled 5f levels of plutonium too high and the empty ones too low, so the real gap may be much wider than r²SCAN's, as it was by 1.5 to 2 eV in our tests of three dioxides.", "r²SCAN+rVV10 can choose the wrong magnetic order, or give one to a crystal that really has none."], "caution": "Some of these results are doubtful; see the notes after them.", "values": {"electron_mass_mₑ": null, "hole_mass_mₑ": null}, "structure": {"cell": {"a": 6.833, "c": 12.62}, "sites": [["Rb", "2c", "1/3", "2/3", 0.25], ["Pu", "2b", 0, 0, 0], ["Cl", "12i", 0.0806, 0.3332, 0.6139]], "relaxed_in": "r²SCAN+rVV10", "starting_structure": "a calculated one from the Alexandria database"}, "ground_state": {"method": "r²SCAN+rVV10", "program": "dft", "energy_above_hull_meV_per_atom": 60, "magnetic_order": "antiferromagnetic"}, "notes_on_the_results": {"notes": ["Electrons: 30000 mₑ in the ab plane and over 100000 along c, with a harmonic mean of 39000. Their density-of-states mass, with all bands and valleys, is 28.2 mₑ. Two bands of one spin meet at the edge, to within 5 meV.", "Holes: 26.7 mₑ in the ab plane and 13.7 along c, with a harmonic mean of 20.3. Their density-of-states mass, with all bands and valleys, is 17.3 mₑ. Two bands of one spin meet at the edge, to within 5 meV.", "The magnetic cell is twice as large as the crystal's primitive cell. That folds the bands, so the next band can be the same one, brought from another wavevector.", "The interpolation failed our checks on a uniform k-mesh of 54 points, so these masses are from one of 400, with any finer points near the band edges.", "These masses aren't settled, since they fail our usual checks: the electrons' interpolated slopes are too far from the calculated ones.", "The remaining notes are on the crystal's structure and ground state.", "The ground state's moments on plutonium are the spins alone, without the orbital moments that spin–orbit coupling brings. The real moments on plutonium, and their order, may be quite different, or they may vanish."]}, "run_times": {"this_property": ["r²SCAN+rVV10 single point with band energies, 69 runs (32 atoms, 54 k-points, spin-polarised): from 83 s (bands at 23 k-points) to 16 min (bands at 244 k-points) on 16 vCPUs, summing to 10 h.", "BoltzTraP2, band interpolation and Boltzmann transport, 2 runs (32 atoms, 52 bands): 5 s (122 irreducible k-points) and 10 s (546 irreducible k-points) on 4 vCPUs (AMD EPYC).", "BoltzTraP2, band interpolation and Boltzmann transport (32 atoms, 52 bands, 2,383 irreducible k-points): 3.4 min on 32 vCPUs (AMD EPYC).", "Together these used 163 vCPU-hours."]}}